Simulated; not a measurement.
{"formula": "NbTeBr3", "space_group": "P2/c", "property": "relaxed structure and formation energy", "method": {"name": "r²SCAN+rVV10", "program": "dft", "known_error": "On crystals of molecules or chains in our tests, it missed measured formation enthalpies by 0.07 eV per atom and volumes by 3% on average. Its competing phases and elements may have used any of our builds. Put on one zero, their energies agreed within 0.13 meV per atom in nine of ten, but about one magnetic run in fifty ended in another state."}, "notes": ["A learned potential took the relaxation's first steps, and DFT finished it. No distortion of lower symmetry was looked for, except any that an order of spins or orbitals brings, so the crystal may be unstable against one.", "The values with spin–orbit coupling rest on a further run, with no atom moved. All the others leave it out.", "The hull is built from a list of measured and predicted phases of these elements, in the same method. Most of those were relaxed by a learned potential and then loosely by DFT, which in a few left the potential's cell as it was.", "In our tests the cohesive energies of 22 transition metals missed by 0.4 eV per atom on average, and a compound carries its elements' errors in proportion.", "A label such as Br1 counts that element's sites, in the structure's order.", "The formation energy is relative to bcc Nb, trigonal Te and solid Br₂.", "Our list of phases has no other structure of this formula, so none was compared."], "caution": "Some of these results are doubtful; see the notes after them.", "values": {"formation_energy_eV_per_atom": -0.904, "energy_above_hull_meV_per_atom": 0, "cohesive_energy_eV_per_atom": 3.65, "band_gap_eV": 0.86, "gap_is_direct": false, "least_direct_gap_eV": 0.98, "density_g_per_cm3": 5.13, "volume_Å3_per_atom": 29.78, "magnetic_order": "none", "formation_energy_with_spin_orbit_eV_per_atom": -0.901, "band_gap_with_spin_orbit_eV": 0.87, "least_direct_gap_with_spin_orbit_eV": 0.98, "dimensions_of_bonding": 1, "is_polar": false, "nearest_neighbours_Å": {"Nb–Br": 2.55, "Te–Te": 2.69}, "neighbours": {"Nb": "5 Br at 2.55 to 2.77 Å, 2 Te at 2.79 and 2.89 Å and 1 Nb at 2.85 Å", "Te": "1 Te at 2.69 Å and 2 Nb at 2.79 and 2.89 Å", "Br1": "2 Nb at 2.68 and 2.77 Å (103° apart)", "Br2": "2 Nb at 2.59 and 2.70 Å (65° apart)", "Br3": "1 Nb at 2.55 Å"}, "lowest_mixture_of_other_formulas": [{"formula": "Nb3TeBr7", "space_group": "P-3m1", "share_of_atoms": 0.44, "formation_energy_eV_per_atom": -1.082, "structure_is_by_analogy": true}, {"formula": "NbBr4", "space_group": "C2/m", "share_of_atoms": 0.4, "formation_energy_eV_per_atom": -1.057, "structure_is_from": "the Materials Project"}, {"formula": "Te", "share_of_atoms": 0.16}], "energy_above_that_mixture_meV_per_atom": -6}, "structure": {"cell": {"a": 6.655, "b": 7.164, "c": 12.602, "beta": 97.61}, "sites": [["Nb", "4g", 0.0687, 0.1476, 0.1475], ["Te", "4g", 0.1878, 0.434, 0.3044], ["Br", "4g", 0.1518, 0.1799, 0.5456], ["Br", "4g", 0.2539, 0.047, 0.8037], ["Br", "4g", 0.3613, 0.2847, 0.0615]], "relaxed_in": "r²SCAN+rVV10", "before_relaxation": {"source": "a calculated one from the Materials Project", "space_group": "P2/c", "cell": {"a": 6.866, "b": 7.404, "c": 12.767, "beta": 97.75}, "sites": [["Nb", "4g", 0.0685, 0.1401, 0.1483], ["Te", "4g", 0.182, 0.4174, 0.3041], ["Br", "4g", 0.1461, 0.1758, 0.5431], ["Br", "4g", 0.2454, 0.0527, 0.803], ["Br", "4g", 0.3588, 0.2703, 0.067]]}}, "notes_on_the_results": {"notes": ["Through its 2 Te and 5 Br, Nb shares a face with 1 Nb, and an edge with 1 Nb.", "The strongest bonds, judged by their lengths, form chains, and the shortest contact between those is Te–Br at 3.42 Å.", "No lower state came from starting with parallel or opposed spins.", "The band gap is indirect, from the zone-boundary point k = (0, 0.5, 0) to the zone-boundary point k = (0.5, 0.5, 0). The least direct gap lies at the zone-boundary point k = (0.5, 0.5, 0). Here k is in the reciprocal axes of the conventional cell.", "At its size, the gap in r²SCAN+rVV10 is typically 20 to 40% too narrow, by our tests, and can be under half the real one."]}, "run_times": {"relaxation_and_ground_state": ["r²SCAN+rVV10 single point, 3 runs (20 atoms): from 11 s (18 k-points, spin-polarised) to 20 s (96 k-points) on 16 vCPUs (AMD EPYC), summing to 45 s.", "r²SCAN+rVV10 single point, 2 runs (20 atoms, 24 k-points): 14 s (light settings) and 17 s on 4 vCPUs (AMD EPYC).", "r²SCAN+rVV10 relaxation, 2 runs (20 atoms): 12 s (72 k-points, 2 steps) and 25 s (36 k-points, 9 steps) on 16 vCPUs (AMD EPYC).", "r²SCAN+rVV10 single point with band energies, 2 runs (20 atoms, 40 k-points): 10 s (bands at 25 k-points) and 20 s (bands at 66 k-points) on 16 vCPUs (AMD EPYC).", "r²SCAN+rVV10+SOC single point with band energies (20 atoms, 24 k-points, bands at 12 k-points): 25 s on 16 vCPUs (AMD EPYC).", "Together these used 39 vCPU-minutes."]}}